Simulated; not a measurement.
{"formula": "C34H28Cl4Cu2N2O8", "space_group": "P-1", "property": "relaxed structure and formation energy", "method": {"name": "r²SCAN+rVV10", "program": "dft", "known_error": "On molecular and organic crystals with hydrogen in our tests, none with a Hubbard U, it put 14 formation energies 0.1 eV per atom below their measured enthalpies, and made volumes 5% too small, on average. Its competing phases and elements may have used any of our builds. Put on one zero, their energies agreed within 0.13 meV per atom in nine of ten, but about one magnetic run in fifty ended in another state."}, "notes": ["The hull is built from a list of measured and predicted phases of these elements, in the same method. Most of those were relaxed by a learned potential and then loosely by DFT, which in a few left the potential's cell as it was.", "In our tests the cohesive energies of 22 transition metals missed by 0.4 eV per atom on average, and a compound carries its elements' errors in proportion.", "The formation energy leaves out zero-point energy, which matters with so much hydrogen.", "An organic compound can lie far above the hull and still keep, since its bonds change only over high barriers.", "The groups are judged by their atoms' distances, and leave out bonds to metals.", "A label such as H1 counts that element's sites, in the structure's order.", "The formation energy is relative to N₂ molecules, H₂ molecules, fcc Cu, graphite, O₂ molecules and Cl₂ molecules.", "Our list of phases has no other structure of this formula, so none was compared.", "r²SCAN binds monovalent Cu in oxides too weakly against divalent Cu and the metal, by about 0.1 eV for each Cu atom in our test against measurement. So it makes Cu₂O unstable against CuO and Cu, though the real one is stable.", "Without a U, the gap in r²SCAN+rVV10 of a compound with moments on an open d shell can be several times too narrow.", "r²SCAN+rVV10 can choose the wrong magnetic order, or give one to a crystal that really has none."], "structure": {"cell": {"a": 9.615, "b": 9.602, "c": 10.558, "alpha": 91.33, "beta": 82.88, "gamma": 60.21}, "sites": [["N", "2i", 0.146, 0.4972, 0.4913], ["H", "2i", 0.0449, 0.7792, 0.7231], ["H", "2i", 0.051, 0.6821, 0.3748], ["H", "2i", 0.0605, 0.9733, 0.389], ["H", "2i", 0.0658, 0.6504, 0.113], ["H", "2i", 0.1336, 0.3329, 0.2096], ["H", "2i", 0.1566, 0.0849, 0.9685], ["H", "2i", 0.1549, 0.5866, 0.8775], ["H", "2i", 0.2155, 0.3139, 0.6104], ["H", "2i", 0.2062, 0.7448, 0.2436], ["H", "2i", 0.3703, 0.9786, 0.9056], ["H", "2i", 0.4076, 0.2102, 0.2724], ["H", "2i", 0.4352, 0.7712, 0.1408], ["H", "2i", 0.4652, 0.3104, 0.0924], ["H", "2i", 0.5129, 0.9602, 0.3818], ["Cu", "2i", 0.3726, 0.4951, 0.4906], ["C", "2i", 0.0281, 0.6, 0.4302], ["C", "2i", 0.0785, 0.1621, 0.2969], ["C", "2i", 0.1184, 0.3972, 0.5615], ["C", "2i", 0.1367, 1.0243, 0.3614], ["C", "2i", 0.1782, 0.2257, 0.2607], ["C", "2i", 0.1653, 0.664, 0.0676], ["C", "2i", 0.2154, 0.6269, 0.9363], ["C", "2i", 0.2504, 0.0734, 0.893], ["C", "2i", 0.2436, 0.7171, 0.1409], ["C", "2i", 0.2948, 0.9489, 0.3894], ["C", "2i", 0.3336, 0.1551, 0.2933], ["C", "2i", 0.3483, 0.637, 0.8783], ["C", "2i", 0.365, 0.7899, 0.4435], ["C", "2i", 0.3738, 0.7306, 0.0832], ["C", "2i", 0.3918, 0.0169, 0.3572], ["C", "2i", 0.407, 0.5875, 0.7386], ["C", "2i", 0.4283, 0.6876, 0.9525], ["O", "2i", 0.2797, 0.7227, 0.4544], ["O", "2i", 0.3179, 0.5599, 0.6759], ["O", "2i", 0.4589, 0.4252, 0.3073], ["O", "2i", 0.4928, 0.2698, 0.5301], ["Cl", "2i", 0.209, 0.0243, 0.7441], ["Cl", "2i", 0.2511, 0.2584, 0.8972]], "relaxed_in": "r²SCAN+rVV10", "before_relaxation": {"source": "a measured one from the Crystallography Open Database", "space_group": "P-1", "cell": {"a": 9.744, "b": 10.039, "c": 10.74, "alpha": 89.94, "beta": 83.54, "gamma": 62.3}, "sites": [["N", "2i", 0.1462, 0.4936, 0.4906], ["H", "2i", 0.0218, 0.8173, 0.7026], ["H", "2i", 0.0541, 0.6542, 0.3745], ["H", "2i", 0.0854, 0.9493, 0.382], ["H", "2i", 0.0924, 0.6465, 0.0851], ["H", "2i", 0.1277, 0.3022, 0.2489], ["H", "2i", 0.1627, 0.0822, 0.968], ["H", "2i", 0.1732, 0.5873, 0.8728], ["H", "2i", 0.1858, 0.3362, 0.6117], ["H", "2i", 0.219, 0.7347, 0.2022], ["H", "2i", 0.3425, 0.994, 0.9211], ["H", "2i", 0.3836, 0.1935, 0.2926], ["H", "2i", 0.4336, 0.7548, 0.1104], ["H", "2i", 0.4784, 0.3129, 0.0991], ["H", "2i", 0.4916, 0.9588, 0.3759], ["Cu", "2i", 0.3722, 0.4914, 0.4898], ["C", "2i", 0.0336, 0.5897, 0.4265], ["C", "2i", 0.082, 0.1373, 0.3124], ["C", "2i", 0.1111, 0.4039, 0.565], ["C", "2i", 0.1465, 0.9971, 0.3628], ["C", "2i", 0.1707, 0.2092, 0.2845], ["C", "2i", 0.1775, 0.6567, 0.0475], ["C", "2i", 0.2269, 0.62, 0.9205], ["C", "2i", 0.244, 0.0761, 0.9036], ["C", "2i", 0.2537, 0.7078, 0.1173], ["C", "2i", 0.3019, 0.9274, 0.3849], ["C", "2i", 0.324, 0.1437, 0.3093], ["C", "2i", 0.3553, 0.6314, 0.8639], ["C", "2i", 0.375, 0.7712, 0.4322], ["C", "2i", 0.3819, 0.7199, 0.0624], ["C", "2i", 0.3884, 0.0029, 0.3593], ["C", "2i", 0.4122, 0.5854, 0.7297], ["C", "2i", 0.4337, 0.6807, 0.937], ["O", "2i", 0.2946, 0.7019, 0.4411], ["O", "2i", 0.3248, 0.5569, 0.6676], ["O", "2i", 0.4582, 0.4236, 0.315], ["O", "2i", 0.4865, 0.2832, 0.5419], ["Cl", "2i", 0.2013, 0.0384, 0.7504], ["Cl", "2i", 0.2542, 0.2378, 0.907]]}}, "values": {"formation_energy_eV_per_atom": -0.239, "energy_above_hull_meV_per_atom": 253, "cohesive_energy_eV_per_atom": 5.03, "band_gap_eV": 1.39, "gap_is_direct": true, "least_direct_gap_eV": 1.39, "density_g_per_cm3": 1.71, "volume_Å3_per_atom": 10.71, "magnetic_order": "antiferromagnetic", "kind_of_order_is_decided_in_this_method": true, "net_moment_μB_per_formula_unit": 0.0, "covalent_groups_of_non_metals_per_formula_unit": {"C4H4N2": 1, "C7H5O2": 4, "CH2Cl2": 2}, "dimensions_of_bonding": 1, "is_polar": false, "nearest_neighbours_Å": {"H–C": 1.08, "C–O": 1.26, "N–C": 1.33, "C–C": 1.39, "C–Cl": 1.78, "Cu–O": 1.96}, "neighbours": {"N": "2 C at 1.33 Å (118° apart) and 1 Cu at 2.17 Å", "H1, H2, H3, H4, H5, H6, H7, H8, H9, H10, H11, H12, H13 and H14": "1 C at 1.08 to 1.09 Å", "Cu": "4 O (1 at 1.96, 2 at 1.97 and 1 at 1.98 Å), 1 N at 2.17 Å and 1 Cu at 2.53 Å [CuO₄N square pyramid]", "C1 and C3": "1 H at 1.08 Å, 1 N at 1.33 Å and 1 C at 1.39 Å (N–C–C 121°)", "C2, C4, C5, C6, C7, C9, C11, C14, C15 and C17": "1 H at 1.08 to 1.09 Å and 2 C at 1.39 to 1.40 Å (C–C–C 120°)", "C8": "2 H at 1.08 and 1.09 Å (112° apart) and 2 Cl at 1.78 Å (Cl–C–Cl 112°)", "C10 and C12": "3 C at 1.39 to 1.49 Å", "C13 and C16": "2 O at 1.26 to 1.27 Å (125° apart) and 1 C at 1.49 Å", "O1, O2, O3 and O4": "1 C at 1.26 to 1.27 Å and 1 Cu at 1.96 to 1.98 Å (C–O–Cu 120 to 123°)", "Cl1 and Cl2": "1 C at 1.78 Å"}, "lowest_mixture_of_other_formulas": [{"formula": "C", "share_of_atoms": 0.429}, {"formula": "(H3O)Cl·3H2O", "space_group": "P2_1", "share_of_atoms": 0.359, "formation_energy_eV_per_atom": -1.045, "structure_is_by_analogy": true}, {"formula": "NH4Cl", "space_group": "P-43m", "share_of_atoms": 0.154, "formation_energy_eV_per_atom": -0.706, "structure_is_from": "the Materials Project"}, {"formula": "CH4", "space_group": "I-43m", "share_of_atoms": 0.032, "formation_energy_eV_per_atom": -0.258, "structure_is_from": "the Materials Project"}, {"formula": "Cu", "share_of_atoms": 0.026}], "energy_above_that_mixture_meV_per_atom": 253}, "measured": ["Measured at an unlisted temperature: a = 9.744 Å, b = 10.039 Å, c = 10.740 Å, α = 89.94°, β = 83.54° and γ = 62.30° (Inorganica Chimica Acta 402, 39, 2013; COD 1517050). The relaxed volume is 9.5% smaller. In the measured cell, the relaxed fractional coordinates put the farthest atom 0.54 Å from its measured place."], "notes_on_the_results": {"notes": ["DFT reaches this structure both by itself and after a learned potential has taken the relaxation's first steps. No distortion of lower symmetry was looked for, except any that an order of spins or orbitals brings, so the crystal may be unstable against one.", "Its volume ends 9% smaller than in the measured structure from which it began. The calculation leaves out thermal and zero-point expansion.", "The strongest bonds, judged by their lengths, form chains and separate CH₂Cl₂ groups, and the shortest contact between those is H–H at 2.22 Å. That joins two of one kind of part, and not parts of different kinds. Between atoms other than H it is C–O at 3.25 Å.", "The band gap is direct, at the zone-boundary point k = (0.5, 0, 0.5). The conduction bands are as low at the zone-boundary point k = (0, 0.5, 0), to within 0.01 eV. Here k is in the reciprocal axes of the conventional cell."]}, "run_times": {"relaxation_and_ground_state": ["The learned potential PET-MAD, first guess at the structure, which DFT may not use (78 atoms): 51 s on 4 vCPUs (AMD EPYC).", "r²SCAN+rVV10 single point, 34 runs: from 12 s (78 atoms, 18 k-points, light settings) to 62 s (78 atoms, 4×4×4 k-mesh, spin-polarised) on 16 vCPUs, summing to 19 min.", "r²SCAN+rVV10 relaxation, 9 runs (spin-polarised): from 20 s (78 atoms, 18 k-points, 2 steps) to 2.6 min (156 atoms, 8 k-points, 13 steps) on 16 vCPUs (AMD EPYC), summing to 13 min.", "r²SCAN+rVV10 single point with band energies, 2 runs (78 atoms, 48 k-points, spin-polarised): 2.4 min (bands at 65 k-points) and 2.4 min (bands at 44 k-points) on 16 vCPUs (AMD EPYC).", "Together these used 9.9 vCPU-hours."]}}